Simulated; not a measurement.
{"formula": "BiNi2InO6", "space_group": "R3", "property": "refractive index and optical absorption", "method": {"name": "r²SCAN+U by independent particles, moved to HSE06's gap, without excitons, local fields, phonons or spin–orbit coupling", "program": "dft", "known_error": "We have no test on magnets, and in our tests on 54 other crystals with direct gaps over 1.2 eV, it missed the refractive index measured below the gap by 3% on average."}, "notes": ["In a magnet one shift for all transitions is crude, and those within an ion's own shell, which colour many such crystals, are missing. If p, d or f levels of Bi form a band edge, spin–orbit coupling mixes them, which can brighten a weak or forbidden transition, though not one that parity forbids, and can shrink the spread between polarisations.", "The onsets share the error of HSE06's gap. In our tests on 44 magnetic insulators of 3d metals, HSE06 missed the measured gap, mostly an edge of absorption, by 0.7 eV on average, and was usually too wide.", "The remaining notes are on the crystal's structure and ground state.", "In our tests on oxides of divalent Mn or Ni, the gap in r²SCAN with a U was mostly too narrow, by up to 1.8 eV.", "r²SCAN+U can choose the wrong magnetic order, or give one to a crystal that really has none."], "caution": "Some of these results are doubtful; see the notes after them.", "structure": {"cell": {"a": 5.318, "c": 14.183}, "sites": [["Bi", "3a", 0, 0, 0], ["Ni", "3a", 0, 0, 0.2054], ["Ni", "3a", 0, 0, 0.7039], ["In", "3a", 0, 0, 0.494], ["O", "9b", 0.0382, 0.3579, 0.2731], ["O", "9b", 0.0477, 0.688, 0.7716]], "relaxed_in": "r²SCAN+U (U = 2.4 eV on Ni)", "starting_structure": "a calculated one from the Alexandria database"}, "values": {"refractive_index_at_long_wavelengths": 2.32, "electronic_permittivity": 5.39, "refractive_index_at_589_nm": 2.56, "refractive_index_at_589_nm_by_polarisation": {"across c": 2.59, "along c": 2.5}, "birefringence_at_long_wavelengths": 0.085, "birefringence_at_589_nm": 0.081, "abbe_number": null, "onset_of_direct_absorption_at_1_per_μm_eV": 1.82, "onset_above_band_gap_eV": 0.36, "onset_of_direct_absorption_at_10_per_μm_eV": 2.73, "direct_absorption_at_589_nm_per_μm": 2.1, "efficiency_of_an_ideal_solar_cell_0.5_μm_thick_by_direct_absorption_percent": 20.9}, "ground_state": {"method": "r²SCAN+U", "program": "dft", "energy_above_hull_meV_per_atom": 0, "magnetic_order": "ferrimagnetic"}, "notes_on_the_results": {"notes": ["Every transition is moved up by 0.78 eV, which makes the least direct gap 1.61 eV, as in HSE06. The band gap in HSE06 is 1.47 eV, and without a phonon or the flip of a spin nothing is absorbed between the two.", "The transition across r²SCAN+U's least direct gap, at Γ, is weak: its Kane energy 2|p|²/m is 0.17 eV, as a mean over polarisations (0.26 across c and 0.00 along c). That is summed over the 2 transitions within about 0.03 eV of the lowest. The first transition at that point whose mean Kane energy is 1 eV or more lies 0.84 eV higher.", "Some polarisation reaches 1 per μm at 1.79 eV, and at 1.88 eV all of them do, a spread of 0.09 eV. By axis, it is first reached at 1.79 eV across c and 1.88 eV along c.", "Up to 9 eV, the mean ε₂, smoothed, has peaks of 4.0 at 3.8 eV, 4.1 at 5.2 eV, 3.9 at 6.7 eV and 3.9 at 8.0 eV.", "Light of 589 nm lies above the direct gap, so the index there is the real part of a complex one, which we haven't tested and which can change fast with the wavelength. The mean index rises by 0.1814 from 656 to 486 nm, for an Abbe number of 8.6, which doesn't count, since the crystal absorbs at or near those wavelengths.", "Sunlight (AM1.5G) offers 30.2 mA/cm² above the band gap of 1.47 eV, of which a film 500 nm thick on a mirror, with no reflection at its front, absorbs 19.6 by direct transitions. With only the radiative loss of a perfect absorber with that gap, a film's efficiency would be 20.9%.", "The remaining notes are on the crystal's structure and ground state.", "Its opposed Ni moments are equal, as in an antiferromagnet, and it counts as ferrimagnetic only because no symmetry relates their sites."]}, "run_times": {"this_property": ["HSE06 single point (10 atoms, 4×4×4 k-mesh, spin-polarised): 25 s on 16 vCPUs (AMD EPYC).", "r²SCAN+U single point with independent-particle optics, 2 runs (10 atoms, 7×7×7 k-mesh, spin-polarised): 80 s (1 k-point for the optics, 24 empty bands) and 25 min (38 empty bands) on 4 vCPUs (AMD EPYC).", "Together these used 1.9 vCPU-hours."]}}